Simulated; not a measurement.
{"formula": "Pd6AlSb2", "space_group": "P-62m", "property": "Mössbauer parameters", "of": {"nucleus": "121Sb"}, "method": {"name": "r²SCAN", "program": "dft", "known_error": "In our tests its isomer shifts missed 16 measured ones by 0.5 mm/s on average, and its quadrupole couplings missed 83 measured ones of various elements, three of them Sb's, by 10% in the median."}, "notes": ["The parameters are for atoms at rest. Velocities are for the γ ray of 37.13 keV. The coupling is eQVzz, for the ground level's tabulated quadrupole moment Q of −543 mb (Stone, IAEA, INDC(NDS)-0833, 2021).", "The isomer shift is against InSb, from the density at the nucleus by a straight line that is fitted to the measured shifts of 16 sites. In our tests that line put InSb itself at +0.47 mm/s, and not at zero. How well it ranks similar crystals hasn't been tested.", "Spin–orbit coupling is left out, which can move the gradients at and beside Sb. In our tests it moved some heavy elements' by next to nothing, and Bi's in Bi₂Se₃ by over half."], "values": {"sites": {"Sb": {"isomer_shift_mm_per_s": 1.0, "quadrupole_coupling_mm_per_s": -6.02, "Vzz_1e21_V_per_m2": 13.7, "asymmetry": 0, "Vzz_axis": "along c"}}}, "structure": {"cell": {"a": 7.04, "c": 3.447}, "sites": [["Pd", "3f", 0.3779, 0, 0], ["Pd", "3g", 0.7415, 0, 0.5], ["Al", "1a", 0, 0, 0], ["Sb", "2d", "1/3", "2/3", 0.5]], "relaxed_in": "r²SCAN", "starting_structure": "a calculated one from the Alexandria database"}, "ground_state": {"method": "r²SCAN", "program": "dft", "energy_above_hull_meV_per_atom": 0, "magnetic_order": "none"}, "notes_on_the_results": {"notes": ["By Löwdin's projections, Sb's valence shell holds 1.58 s and 3.33 p electrons, of which the p orbital along the axis of Vzz holds 1.03 electrons, and the two across it 1.15 each on average. These counts move charge from anions to cations, so they compare only between sites with like neighbours, and to about 0.03 electron. In our tests an imbalance of under 0.2 electron followed the gradient poorly. In a few test crystals an s electron was worth about −19 mm/s of shift, and a p electron +1."]}, "run_times": {"this_property": ["r²SCAN single point with electric field gradients (9 atoms, 3,456 k-points): 23 s on 16 vCPUs (AMD EPYC).", "r²SCAN single point with electric field gradients (9 atoms, 1,458 k-points): 40 s on 4 vCPUs (AMD EPYC).", "r²SCAN single point (9 atoms, 686 k-points): 30 s on 4 vCPUs (AMD EPYC).", "Together these used 11 vCPU-minutes."]}}